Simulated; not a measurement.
{"material": "amorphous Hf₀.₉Si₀.₁O₁.₄₅N₀.₃₆ on SiGe", "family": "amorphous insulators on silicon, germanium and other cubic channels", "design": {"channel": "SiGe", "host": "Hf", "guest": "Si", "share": 0.1, "nitrogen": 0.2}, "what": "band alignment of amorphous Hf₀.₉Si₀.₁O₁.₄₅N₀.₃₆ and SiGe(001), as the mean of 10 stacks", "method": "A stack is periodic, with two abrupt interfaces on SiGe(001), and has no native oxide, interlayer or hydrogen. No fixed charge is added. The insulator has just enough extra anions to take the electrons of the faces' cut bonds. The channel is an unstrained, ordered cell of eight atoms, and not a random alloy. The insulator was melted and quenched between the faces by the learned potential PET-MAD, with every mass set to 25 u, under restraints that keep the channel whole, its back bonds free of anions, the anions apart and the film unpolarised. Then r²SCAN relaxed it for up to about eight steps at one k-point, with the channel's inner planes held, and lined up the two sides by the potentials at their atoms. The insulator's edges are medians over 5 cells of the glass alone, which PET-MAD quenched and r²SCAN relaxed. They are from PBE0 with 1/ε∞ of exact exchange, in one snapshot of PET-MAD's zero-point and 300 K vibrations. The channel's edges are HSE06's at r²SCAN's lattice, with the valence edge raised as spin–orbit coupling raises r²SCAN's. The code is our DFT code, but for the channel's lattice and spin–orbit shift and the glass's ε∞, which are VASP's. VASP is version 6.6.1, in our patched build r9 for the channel, and its unpatched build for the permittivity. Stacks and cells of the glass are tested by their structures, with limits of our own, and those that fail are left out of the means. A stack fails if no chain of bonds leads through its insulator, if it holds a molecule of N₂, or if it partly crystallised. A cell of the glass fails for either of the last two reasons, and also counts as partly crystallised if neighbouring cations' bond-order vectors q₆ overlap by over 0.5 on average. One with a bond between two anions is also run in r²SCAN on 2×2×2 k-points, and fails unless it has a gap of at least 0.5 eV there. Any that fail several tests are counted under only one. The method's own check against measurements was made without these tests. In 2 of the 10 stacks that count, the potential bends inside the channel as if that had lost electrons to the film. The optical permittivity is from r²SCAN in VASP.", "check_against_measurements": {"summary": "This method failed its check, against internal photoemission from one group on 12 channels and photoemission from seven groups on silicon. Between channels, a change in the insulator's conduction edge over the channel's valence edge was 0.68 eV off (root mean square), where 0.5 was allowed and predicting no change gives 0.70. A change of insulator was 0.69 eV off for electrons, against 0.64, and 0.87 for holes, against 0.92. Without silica, both were about twice as far off as predicting no change. Against internal photoemission, the conduction edges of insulators other than silica lay 0.5 eV too low on silicon, on average, and 0.5 eV too high on germanium. Barriers for holes were 0.7 eV too high on average, and Al₂O₃'s and HfO₂'s on silicon 0.9 to 2.3 eV too high. Nine of the alloy channels weren't compared, SiGe among them. The channel's gap, which the barrier for electrons subtracts, is unchecked, as are the density, the permittivity and the bonds.", "properties": {}}, "caveats": ["The potential feels no long-range field, and it sets where the ions near the interface end up, and so the interface's dipole. Melting eight pairs again in r²SCAN moved their mean barriers by up to 0.7 eV, and the standard errors leave that out.", "A stack has a gap if r²SCAN gives it over 0.3 eV at its one k-point. The others are averaged in, and the mean is unsound if they are the majority.", "By our own rule, a cell is partly crystallised if its cations' strongest Bragg peak is over half a perfect crystal's. Glassy ones have 0.15 to 0.4 of it, and some lie between.", "The hybrid's gaps of these glasses can miss those of real films by about 2 eV either way. Silica's is 9.9 eV against a measured 8.9 (Afanas'ev and Stesmans, 2000)."], "percent_of_stacks_with_a_gap": 90.0, "channel_gap_ev": 0.881, "values": {"electron_barrier_ev": 1.664, "hole_barrier_ev": 2.483, "insulator_gap_ev": 5.027, "density_g_cm3": 8.566, "optical_permittivity": 4.418}, "standard_errors_of_sampling": {"electron_barrier_ev": 0.071, "hole_barrier_ev": 0.07, "insulator_gap_ev": 0.072, "density_g_cm3": 0.05, "optical_permittivity": 0.03}, "standard_deviation_between_stacks_ev": 0.153, "with_the_glass_edges_from": {"r2scan": {"electron_barrier_ev": 1.017, "hole_barrier_ev": 1.718}, "hse06": {"electron_barrier_ev": 1.354, "hole_barrier_ev": 2.232}, "dielectric_dependent_pbe0_at_rest": {"electron_barrier_ev": 1.657, "hole_barrier_ev": 2.512}}, "tests_of_the_structures": {"stacks": {"calculated": 10, "passed": 10}, "cells_of_the_glass": {"calculated": 6, "passed": 5, "partly_crystallised": 1}}, "definitions": "The barrier for holes is the channel's valence edge less the insulator's, and that for electrons is the insulator's conduction edge less the channel's. By our own rule, the glass's valence edge passes over one filled level for every 20 anions, which in oxides usually puts it 0.2 to 0.7 eV under the highest, and with nitrogen can put it further. Its conduction edge passes over up to as many empty levels that are spread over fewer than ten atoms.", "run_times": ["r²SCAN and HSE06 on the channel's crystal in our DFT code (8 atoms): 40 s on 16 vCPUs (AMD EPYC).", "melt, quench and vibrations of the glass with PET-MAD, 6 runs (107 atoms): 871 to 2,624 s each on 4 vCPUs (AMD EPYC, Intel Xeon).", "r²SCAN relaxation of the glass in our DFT code, 6 runs (107 atoms): 244 to 1,054 s each on 16 vCPUs (AMD EPYC, Intel Xeon).", "levels of the glass in our DFT code, once with HSE06 and twice with dielectric-dependent PBE0, 6 runs (107 atoms): 476 to 722 s each on 16 vCPUs (AMD EPYC, Intel Xeon).", "melt and quench of the insulator on the channel with PET-MAD, 10 runs (221 atoms): 523 to 1,622 s each on 16 vCPUs (AMD EPYC, Intel Xeon).", "r²SCAN relaxation of the stack in our DFT code, 10 runs (221 atoms): 189 to 489 s each on 16 vCPUs (AMD EPYC)."]}